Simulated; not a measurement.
{"material": "amorphous SiO₂/largely crystalline HfO₂ with an oxide layer of 75% Gd and 25% Ca", "family": "dipole layers between amorphous silica and largely crystalline hafnia", "design": {"dopant": "Gd", "codopant": "Ca", "share": 25}, "added_cations_1e14_per_cm2": {"Ca": 1.81, "Gd": 5.44}, "method": "Learned potentials made this structure. NEP89 quenched the two films, and PET-MAD relaxed them, and then, with every mass set to 25 u, melted the middle of the stack at 5000 K, held it at 3200 K for 4.5 ps, cooled it to 1400 K in 9 ps and then to 100 K, and relaxed it. r²SCAN in VASP at 420 eV (PAW, Γ point, dipole correction) then relaxed it for up to 12 steps, towards 0.12 eV/Å. Atoms tagged 0 stayed where the potentials put them, and those tagged 2 moved as one body. A threshold shift is the vacuum step of a blank, which is the same stack with a layer of HfO₂, less this stack's. The learned potential is poor for open 4f shells, so it melted Y in place of Gd, and only the DFT relaxation tells the two apart. There Gd is trivalent, with its 4f electrons held in the core, so their levels are left out of the gap. Our DFT code has no PAW file of Eu, Gd or Yb with 4f in the core, so VASP calculated these cells. The undoped ones are our DFT code's.", "check_against_measurements": "This method missed its check: for six elements, differences between mean shifts were 0.32 V off, where 0.25 was allowed and predicting no change gives 0.44. That supports a large change's direction, and not its size. The other quantities are unchecked. No measured shift was compared for Ca. Measured with Gd alone, in other stacks: about −0.35 V from a cap of unknown dose, though +0.11 V without the gate's silicon overlayer (Caraveo-Frescas et al., Applied Physics Letters, 2012).", "limits": "There is no silicon channel, gate metal or fixed charge, and the layer was put at the interface by hand. The potentials have no explicit long-range electrostatics. PET-MAD's energies favour large dipoles more than r²SCAN's do, so it probably exaggerates differences between layers. The slab's free faces can set its gap. The melt's height is fixed by an assumed volume for each oxide, which the added thickness mostly repeats.", "note": "This is one small glass. Its step scatters from glass to glass by 0.6 to 1.2 V, depending on the layer, so only the mean of many is a prediction. A state's shares are of its weight inside VASP's PAW spheres, and another division would give other shares.", "zero_of_the_shifts": "The blank only adds HfO₂ to HfO₂, which should shift nothing, yet its vacuum step lies 0.26 ± 0.05 V from that of the stack with no layer, for an unknown cause. So the zero of these shifts is unsure by about that much, and those from the blank were mostly more negative than the measured ones.", "threshold_shift_of_all_cells_V": {"mean": -0.67, "standard_error": 0.079, "cells": 127, "mean_from_the_stack_with_no_layer": -0.409}, "r2SCAN": {"vacuum_step_hafnia_less_silica_eV": -0.128, "slab_gap_eV": 3.627, "highest_filled_state_shares": {"O": 0.89, "Si": 0.0, "Hf": 0.06, "Gd": 0.05, "Ca": 0.0}, "lowest_empty_state_shares": {"O": 0.53, "Si": 0.32, "Hf": 0.01, "Gd": 0.1, "Ca": 0.04}, "threshold_shift_V": -0.756, "largest_force_left_eV_per_angstrom": 0.199, "dopants": {"Ca": {"effective_coordination_number": 5.09, "oxygen_bond_angstrom": 2.354, "share_of_its_oxygens_on_Si": 0.36, "share_of_its_oxygens_on_Hf": 0.64}, "Gd": {"effective_coordination_number": 4.64, "oxygen_bond_angstrom": 2.24, "share_of_its_oxygens_on_Si": 0.25, "share_of_its_oxygens_on_Hf": 0.71}}, "Si_O_Si_bridges": 44, "oxygens_on_one_Si": 8, "O_O_bonds": 0}, "structure_from_the_learned_potentials": {"cell_angstrom": [10.5, 10.5, 29.0], "elements": "O Si O O O O Si O O O Si O O Si O O Si Si Si O O Si O O O Si Si O Si O O O Si O O Si Si O O Si O Si O Si O O O O Si Si O O Si O O Si O O Si O O O O O O O Si O O O Si O O O Hf O O O O O Hf O O Hf O O Hf O O O Hf O O O Hf O O O Hf O Hf O O O O O O O O O O O Hf O O Hf Hf Hf O O Hf O O Hf Hf Hf Hf Hf Hf Hf O O O Hf Hf Hf O O O O O O Hf O O Gd O Gd Gd O O O O O O O Ca Gd O O Ca Gd Gd", "tags": "0100100010110011011101001011001101001001100010000001001000010111011011111122122211121122122121122121112221121222221121222221212221111111211112121111111111111111111", "positions_angstrom": [[7.891, 5.193, 6.402], [9.349, 1.795, 10.457], [6.822, 0.282, 8.132], [1.609, 0.13, 8.083], [1.813, 1.976, 10.324], [0.536, 1.276, 5.961], [8.693, 3.921, 7.066], [8.406, 7.182, 8.104], [3.931, 8.439, 12.225], [0.491, 7.145, 7.996], [8.813, 4.631, 10.197], [7.807, 1.759, 9.961], [2.058, 3.404, 5.452], [9.74, 7.282, 9.042], [2.488, 6.37, 12.957], [7.292, 9.143, 9.893], [4.563, 2.6, 8.341], [4.703, 6.782, 16.591], [3.552, 6.884, 11.868], [7.268, 4.695, 10.816], [5.439, 8.671, 7.836], [10.09, 9.408, 11.461], [3.94, 5.146, 5.314], [1.858, 6.798, 5.723], [4.846, 5.816, 11.913], [4.308, 0.776, 6.012], [6.083, 5.836, 10.831], [0.891, 9.332, 12.412], [6.03, 9.64, 8.986], [7.02, 7.79, 5.929], [6.272, 9.567, 12.279], [4.113, 0.587, 12.412], [7.302, 1.797, 8.398], [10.093, 8.629, 9.981], [4.41, 7.724, 5.568], [0.564, 7.515, 6.4], [7.324, 8.663, 11.44], [9.622, 7.086, 5.772], [4.414, 2.258, 5.264], [2.892, 3.229, 10.607], [9.79, 0.58, 11.444], [1.221, 1.483, 8.885], [6.127, 2.892, 8.439], [3.434, 6.524, 6.05], [7.917, 5.975, 14.305], [3.928, 3.719, 7.386], [5.436, 10.142, 5.655], [4.317, 1.161, 7.604], [8.194, 6.815, 6.523], [3.628, 3.622, 5.798], [8.135, 2.38, 7.114], [3.143, 7.009, 10.284], [0.884, 2.815, 6.382], [3.536, 6.479, 7.66], [10.127, 1.436, 9.086], [1.424, 10.497, 6.461], [8.848, 4.271, 8.627], [2.868, 0.084, 5.724], [5.616, 8.594, 6.219], [9.576, 6.078, 10.184], [0.703, 9.109, 6.142], [6.879, 7.139, 11.283], [3.088, 3.346, 12.177], [4.862, 9.938, 10.096], [10.112, 3.799, 6.293], [4.218, 2.548, 9.921], [3.638, 5.914, 9.184], [1.507, 2.741, 7.898], [5.271, 5.725, 9.419], [8.75, 8.798, 12.171], [4.74, 9.773, 11.743], [2.764, 4.599, 9.707], [2.383, 9.973, 14.908], [6.457, 8.545, 19.448], [10.045, 0.582, 22.207], [8.297, 9.966, 21.92], [8.505, 8.864, 17.835], [6.545, 9.644, 23.732], [8.296, 7.242, 21.728], [8.293, 1.992, 21.721], [0.933, 2.552, 16.304], [8.354, 6.364, 17.75], [2.531, 3.975, 16.55], [4.794, 8.496, 23.309], [8.515, 4.123, 18.902], [3.276, 3.174, 19.401], [1.294, 8.498, 23.313], [1.294, 4.719, 21.923], [3.038, 0.735, 20.126], [4.794, 9.966, 21.917], [8.294, 3.243, 23.307], [10.14, 1.038, 19.766], [8.295, 4.717, 21.92], [1.277, 6.274, 18.056], [8.362, 7.586, 19.545], [3.046, 1.951, 23.676], [3.049, 7.202, 23.685], [10.295, 7.752, 15.275], [6.544, 5.831, 22.211], [1.64, 2.517, 14.454], [6.54, 9.845, 17.794], [1.031, 9.016, 17.892], [4.792, 4.718, 21.921], [6.541, 7.203, 23.68], [6.544, 1.951, 23.674], [7.935, 0.864, 17.888], [9.994, 6.223, 19.98], [4.791, 7.243, 21.725], [0.859, 3.757, 18.845], [4.792, 1.992, 21.72], [10.041, 1.95, 23.679], [1.294, 9.967, 21.92], [3.044, 0.582, 22.205], [1.291, 7.245, 21.73], [4.502, 5.867, 18.026], [10.016, 10.246, 18.073], [8.296, 8.495, 23.311], [6.838, 4.458, 14.806], [3.043, 9.644, 23.733], [1.291, 1.994, 21.723], [4.793, 3.243, 23.306], [10.046, 9.642, 23.736], [10.042, 7.2, 23.689], [10.017, 5.132, 18.05], [10.044, 5.833, 22.214], [1.533, 2.002, 19.617], [1.293, 3.245, 23.309], [6.546, 0.58, 22.205], [3.043, 5.833, 22.213], [4.722, 7.384, 19.602], [4.926, 0.581, 17.89], [7.058, 9.845, 15.843], [3.131, 8.518, 19.437], [6.771, 4.861, 18.157], [2.692, 4.801, 18.407], [4.793, 1.735, 19.543], [6.544, 4.391, 23.734], [6.57, 6.04, 19.94], [3.038, 6.018, 20.114], [1.591, 1.242, 17.77], [3.464, 6.672, 15.579], [10.044, 4.39, 23.736], [1.233, 7.723, 19.528], [3.042, 4.391, 23.736], [6.041, 3.258, 19.105], [8.068, 2.174, 19.57], [9.563, 3.358, 10.949], [2.051, 0.72, 13.267], [1.634, 8.024, 14.417], [7.281, 2.655, 13.954], [6.465, 0.746, 20.142], [4.94, 8.246, 17.294], [7.146, 3.562, 16.566], [9.982, 8.807, 19.869], [6.125, 6.067, 16.234], [4.968, 4.084, 14.183], [3.023, 9.889, 17.315], [2.945, 4.508, 14.324], [10.118, 4.008, 16.4], [10.002, 0.999, 16.267], [5.425, 2.547, 12.555], [7.915, 1.452, 15.725], [8.276, 7.622, 15.667]]}, "structure_after_r2SCAN": {"cell_angstrom": [10.5, 10.5, 29.0], "elements": "O Si O O O O Si O O O Si O O Si O O Si Si Si O O Si O O O Si Si O Si O O O Si O O Si Si O O Si O Si O Si O O O O Si Si O O Si O O Si O O Si O O O O O O O Si O O O Si O O O Hf O O O O O Hf O O Hf O O Hf O O O Hf O O O Hf O O O Hf O Hf O O O O O O O O O O O Hf O O Hf Hf Hf O O Hf O O Hf Hf Hf Hf Hf Hf Hf O O O Hf Hf Hf O O O O O O Hf O O Gd O Gd Gd O O O O O O O Ca Gd O O Ca Gd Gd", "tags": "0100100010110011011101001011001101001001100010000001001000010111011011111122122211121122122121122121112221121222221121222221212221111111211112121111111111111111111", "positions_angstrom": [[7.891, 5.193, 6.402], [9.337, 1.796, 10.463], [6.822, 0.282, 8.132], [1.609, 0.13, 8.083], [1.807, 1.956, 10.317], [0.536, 1.276, 5.961], [8.693, 3.921, 7.066], [8.406, 7.182, 8.104], [3.84, 8.45, 12.178], [0.491, 7.145, 7.996], [8.809, 4.633, 10.204], [7.798, 1.771, 9.958], [2.058, 3.404, 5.452], [9.74, 7.282, 9.042], [2.366, 6.34, 12.77], [7.316, 9.217, 9.887], [4.563, 2.6, 8.341], [4.696, 6.701, 16.26], [3.489, 6.9, 11.792], [7.254, 4.678, 10.787], [5.439, 8.671, 7.836], [10.046, 9.382, 11.427], [3.94, 5.146, 5.314], [1.858, 6.798, 5.723], [4.819, 5.886, 11.877], [4.308, 0.776, 6.012], [6.052, 5.802, 10.795], [0.863, 9.256, 12.322], [6.03, 9.64, 8.986], [7.02, 7.79, 5.929], [6.227, 9.469, 12.264], [4.113, 0.586, 12.324], [7.302, 1.797, 8.398], [10.047, 8.641, 9.938], [4.41, 7.724, 5.568], [0.564, 7.515, 6.4], [7.301, 8.629, 11.394], [9.622, 7.086, 5.772], [4.414, 2.258, 5.264], [2.851, 3.236, 10.548], [9.76, 0.557, 11.429], [1.221, 1.483, 8.885], [6.127, 2.892, 8.439], [3.434, 6.524, 6.05], [7.811, 5.955, 13.843], [3.928, 3.719, 7.386], [5.436, 10.142, 5.655], [4.317, 1.161, 7.604], [8.194, 6.815, 6.523], [3.628, 3.622, 5.798], [8.135, 2.38, 7.114], [3.139, 7.022, 10.2], [0.884, 2.815, 6.382], [3.536, 6.479, 7.66], [10.123, 1.446, 9.087], [1.424, 10.497, 6.461], [8.848, 4.271, 8.627], [2.868, 0.084, 5.724], [5.616, 8.594, 6.219], [9.583, 6.077, 10.176], [0.703, 9.109, 6.142], [6.858, 7.138, 11.071], [3.087, 3.361, 12.086], [4.848, 9.912, 10.072], [10.112, 3.799, 6.293], [4.192, 2.551, 9.9], [3.617, 5.883, 9.156], [1.507, 2.741, 7.898], [5.227, 5.606, 9.399], [8.712, 8.768, 12.149], [4.711, 9.742, 11.717], [2.699, 4.59, 9.643], [2.404, 9.901, 14.753], [6.431, 8.464, 19.096], [10.005, 0.485, 21.765], [8.258, 9.868, 21.478], [8.446, 8.807, 17.486], [6.506, 9.546, 23.29], [8.256, 7.145, 21.286], [8.253, 1.895, 21.279], [0.864, 2.528, 16.029], [8.315, 6.316, 17.349], [2.548, 3.851, 16.248], [4.755, 8.399, 22.868], [8.474, 4.105, 18.492], [3.203, 3.098, 19.047], [1.254, 8.401, 22.871], [1.254, 4.622, 21.481], [3.009, 0.649, 19.681], [4.754, 9.869, 21.476], [8.254, 3.146, 22.865], [10.119, 0.921, 19.375], [8.256, 4.62, 21.479], [1.249, 6.177, 17.643], [8.327, 7.51, 19.143], [3.006, 1.854, 23.235], [3.01, 7.105, 23.243], [10.145, 7.718, 15.005], [6.505, 5.734, 21.77], [1.565, 2.474, 14.203], [6.522, 9.82, 17.497], [0.996, 8.891, 17.478], [4.753, 4.621, 21.48], [6.502, 7.106, 23.238], [6.504, 1.854, 23.233], [7.964, 0.772, 17.488], [9.975, 6.139, 19.554], [4.751, 7.146, 21.283], [0.788, 3.622, 18.339], [4.753, 1.895, 21.279], [10.001, 1.852, 23.238], [1.254, 9.87, 21.478], [3.004, 0.485, 21.764], [1.252, 7.148, 21.289], [4.469, 5.763, 17.655], [10.003, 10.146, 17.686], [8.256, 8.398, 22.869], [6.854, 4.394, 14.426], [3.004, 9.547, 23.291], [1.251, 1.897, 21.281], [4.753, 3.146, 22.865], [10.006, 9.545, 23.294], [10.002, 7.103, 23.247], [9.968, 5.092, 17.628], [10.004, 5.736, 21.773], [1.494, 1.916, 19.22], [1.253, 3.148, 22.867], [6.507, 0.483, 21.763], [3.004, 5.736, 21.772], [4.708, 7.301, 19.201], [4.922, 0.56, 17.481], [6.98, 9.788, 15.519], [3.098, 8.408, 19.044], [6.74, 4.792, 17.749], [2.649, 4.721, 18.056], [4.754, 1.696, 19.135], [6.504, 4.294, 23.293], [6.523, 5.958, 19.518], [2.989, 5.938, 19.701], [1.503, 1.114, 17.412], [3.443, 6.596, 15.272], [10.004, 4.293, 23.295], [1.199, 7.622, 19.119], [3.003, 4.294, 23.295], [5.982, 3.2, 18.668], [8.063, 2.125, 19.142], [9.565, 3.357, 10.943], [2.011, 0.65, 13.131], [1.579, 7.944, 14.345], [7.311, 2.638, 13.525], [6.417, 0.659, 19.686], [4.956, 8.151, 16.97], [7.17, 3.498, 16.177], [9.963, 8.713, 19.456], [6.106, 5.981, 15.87], [4.989, 3.995, 13.924], [3.01, 9.851, 17.066], [2.928, 4.453, 14.1], [10.086, 4.019, 15.957], [9.989, 0.947, 15.869], [5.418, 2.504, 12.284], [7.886, 1.357, 15.314], [8.104, 7.607, 15.284]]}, "run_times": ["melt and quench of 2 cells with the learned potential PET-MAD, 64 runs (163 atoms): 2,271 to 5,568 s each on 4 vCPUs (AMD EPYC, Intel Xeon).", "r²SCAN relaxation in VASP, 127 runs (163 atoms): 936 to 10,244 s each on 16 vCPUs (AMD EPYC, Intel Xeon).", "HSE06 single point in VASP, 4 runs (163 atoms): 1,462 to 2,427 s each on 16 vCPUs (AMD EPYC, Intel Xeon)."]}